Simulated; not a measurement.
{"formula": "Ce4NbO10", "space_group": "R-3m", "property": "electric field gradients and quadrupole couplings", "method": {"name": "r²SCAN+U (U = 1 eV on Ce)", "program": "dft", "known_error": "In our tests on 74 crystals, none a known magnet or with a U, 83 quadrupole couplings lay typically 10% from the measured ones, but small ones can be far off, and in four salts with nearly degenerate d orbitals Fe's Mössbauer splittings were mostly 1.6 to 3 times too large."}, "notes": ["The gradients are for atoms at rest. Vzz is the tensor's principal value of largest size. A coupling is the size of eQVzz/h, for the isotope's tabulated quadrupole moment Q (Stone, IAEA, INDC(NDS)-0833, 2021). A site's number counts its element's sites in the structure's order.", "Spin–orbit coupling is left out, which can move the gradients at and beside Ce. In our tests it moved some heavy elements' by next to nothing, and Bi's in Bi₂Se₃ by over half.", "The gradients are those of the magnetic state, whose order, uneven filling of the orbitals or slight distortion can give a site a gradient or an asymmetry that the structure's symmetry forbids. Where it makes a site's atoms differ, the largest is given. An NQR line leaves out the hyperfine field of that order, which would split it.", "The remaining notes are on the crystal's structure and ground state.", "r²SCAN+U can choose the wrong magnetic order, or give one to a crystal that really has none."], "caution": "The crystal's structure or ground state is in some doubt; see the notes after the results.", "values": {"sites": {"Ce1": {"Vzz_1e21_V_per_m2": null}, "Ce2": {"Vzz_1e21_V_per_m2": null}, "Nb": {"Vzz_1e21_V_per_m2": -16.5, "asymmetry": 0.01, "Vzz_axis": "along c (towards a neighbouring O)", "isotope": "93Nb", "quadrupole_coupling_size_MHz": 128, "highest_NQR_line_MHz": 21.3}, "O1": {"Vzz_1e21_V_per_m2": -0.75, "asymmetry": 0.29, "isotope": "17O", "quadrupole_coupling_size_MHz": 0.462, "highest_NQR_line_MHz": 0.136}, "O2": {"Vzz_1e21_V_per_m2": 0.02}, "O3": {"Vzz_1e21_V_per_m2": -0.16, "asymmetry": 0.79, "isotope": "17O", "quadrupole_coupling_size_MHz": 0.097, "highest_NQR_line_MHz": 0.026}, "O4": {"Vzz_1e21_V_per_m2": -2.11, "asymmetry": 0.01, "isotope": "17O", "quadrupole_coupling_size_MHz": 1.31, "highest_NQR_line_MHz": 0.392}, "O5": {"Vzz_1e21_V_per_m2": -0.31, "asymmetry": 0.03, "isotope": "17O", "quadrupole_coupling_size_MHz": 0.193, "highest_NQR_line_MHz": 0.058}}}, "structure": {"cell": {"a": 3.812, "c": 46.166}, "sites": [["Ce", "6c", 0, 0, 0.201], ["Ce", "6c", 0, 0, 0.397], ["Nb", "3a", 0, 0, 0], ["O", "6c", 0, 0, 0.0424], ["O", "6c", 0, 0, 0.1496], ["O", "6c", 0, 0, 0.2534], ["O", "6c", 0, 0, 0.3423], ["O", "6c", 0, 0, 0.4485]], "relaxed_in": "r²SCAN+U (U = 1 eV on Ce)", "starting_structure": "a calculated one from the Alexandria database"}, "ground_state": {"method": "r²SCAN+U", "program": "dft", "energy_above_hull_meV_per_atom": 75, "magnetic_order": "ferromagnetic", "kind_of_order_is_decided_in_this_method": false}, "notes_on_the_results": {"notes": ["In 10²¹ V/m², Vzz comes out as +4.01 (asymmetry 0.03) at Ce1 and +3.52 (asymmetry 0.13) at Ce2. That isn't given as a value, since the f shell may be partly filled, and this calculation can't be relied on for which of its orbitals are filled.", "By Löwdin's projections, Nb's d orbitals hold 2.95 electrons, and dxy + dx²−y² − (dxz + dyz)/2 − dz² is +0.01, with z along the axis of Vzz. These counts move charge from anions to cations, so they compare only between sites with like neighbours, and to about 0.03 electron. A positive imbalance makes Vzz more positive, but uneven p orbitals, which aren't counted, often outweigh it.", "At O1, O2, O3, O4 and O5, a coarser mesh of k-points may change the gradient by up to a quarter, or by 0.04 × 10²¹ V/m² where it is small.", "At O2 the asymmetry comes out as 0.22, and 17O's coupling and highest NQR line as 0.015 and 0.005 MHz. Only Vzz is given as a value, and it shows only that the gradient is near zero, since in a metal so small a one may be mostly the k-mesh's noise.", "The remaining notes are on the crystal's structure and ground state.", "The magnetic order is undecided, since the lowest states are too close to rank with confidence.", "The electrons with a U may settle in several states, and this is the lowest that a search found in this cell.", "The ground state's Fermi level lies about 0.2 eV above a gap of about 1.7 eV, with 1 electron between them for every 15 atoms.", "The crystal comes out as a metal with its U, which suits insulators: a U favours moments, and an order of charges or orbitals that would open a gap can be missed."]}, "run_times": {"this_property": ["r²SCAN+U single point with electric field gradients, 2 runs (15 atoms, spin-polarised): 4.6 min (507 k-points) and 6.1 min (1,156 k-points) on 16 vCPUs (Intel Xeon).", "r²SCAN+U single point (15 atoms, 512 k-points, spin-polarised): 4.2 min on 16 vCPUs (Intel Xeon).", "Together these used 4.0 vCPU-hours."]}}